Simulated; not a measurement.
{"formula": "LiN3", "space_group": "C2/m", "property": "relaxed structure and ground state", "method": {"name": "revPBE+D3", "program": "dft", "in_general": "The crystal is relaxed with density functional theory in a plane-wave PAW code, using revPBE+D3, with spin. That is revPBE, a GGA functional, with the D3(BJ) correction for dispersion forces. DFT starts from a learned potential's guess (PET-MAD or PET-OMat) where that lies near the starting structure, and from the starting structure too where the guess goes far. A few collinear magnetic orders are tried wherever a moment survives, and the relaxation keeps the starting symmetry unless such an order lowers it. All this is at 0 K, for perfectly ordered crystals, without zero-point energy, spin–orbit coupling or a Hubbard U."}, "values": {"volume_Å3_per_atom": 10.93, "density_g_per_cm3": 1.86, "formation_energy_eV_per_atom": -0.13, "band_gap_eV": 3.61, "least_direct_gap_eV": 4.09, "magnetic_order": "none"}, "structure": {"cell": {"a": 5.569, "b": 3.294, "c": 4.98, "beta": 106.85}, "sites": [["Li", "2a", 0, 0, 0], ["N", "2d", 0, 0.5, 0.5], ["N", "4i", 0.3933, 0, 0.2575]], "relaxed_in": "revPBE+D3", "starting_structure": "a calculated one from the Materials Project", "before_relaxation": {"space_group": "C2/m", "cell": {"a": 5.503, "b": 3.269, "c": 4.84, "beta": 104.78}, "sites": [["Li", "2a", 0, 0, 0], ["N", "2d", 0, 0.5, 0.5], ["N", "4i", 0.3846, 0, 0.2592]]}}, "notes_on_the_results": {"notes": ["Relaxed LiN₃: space group C2/m, 4 atoms in the primitive cell, 10.93 Å³ per atom, 1.86 g/cm³", "Neighbours: Li has 6 N (2 at 2.19 and 4 at 2.27 Å) [LiN₆ octahedron, angles 87 to 93°]. N1 has 2 N at 1.18 Å (180° apart). N2 has 1 N at 1.18 Å and 3 Li (1 at 2.19 and 2 at 2.27 Å). The shortest Li–Li distance is 3.24 Å.", "Formation energy: −0.130 eV per atom, from bcc Li (space group Im-3m) and N₂ molecules.", "Magnetism: no moments survive from a start with parallel spins.", "Band gap (revPBE+D3): 3.61 eV, indirect, from the zone-boundary point k = (0, 0, 0.5) to the zone-boundary point k = (1, 0, −0.5). The least direct gap is 4.09 eV, at the zone-boundary point k = (0.5, 0.5, −0.5). Here k is in the reciprocal axes of the conventional cell."]}, "run_times": {"this_calculation": ["revPBE+D3 single point, 2 runs (4 atoms): 4 s (196 k-points, spin-polarised) and 4 s (968 k-points) on 4 vCPUs (AMD EPYC).", "revPBE+D3 relaxation (4 atoms, 196 k-points, 10 steps): 5 s on 4 vCPUs (AMD EPYC).", "revPBE+D3 single point with band energies, 3 runs (4 atoms, 196 k-points): from 4 s (bands at 357 k-points) to 4 s (bands at 26 k-points) on 4 vCPUs (AMD EPYC), summing to 12 s.", "s-dftd3, D3 dispersion energies at several volumes (4 atoms): 1 s on 4 vCPUs (AMD EPYC).", "Together these used 1.7 vCPU-minutes."]}}